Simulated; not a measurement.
{"formula": "PdZr2Se6", "space_group": "C2/m", "property": "one free layer's structure and bands, and the energy to peel it off the crystal", "method": {"name": "r²SCAN+rVV10", "program": "dft", "known_error": "In our tests its exfoliation energies lay within the wide scatter of measurements for three crystals and 35% under the one measurement for a fourth, and of gapless layers only graphene has been compared, whose work function it put 0.3 eV too low."}, "notes": ["The layer's values leave out spin–orbit coupling.", "The shortest contact between the crystal's layers is Se–Se.", "The layer was relaxed with about 14 Å of vacuum between its images, keeping its symmetry, and wasn't tested for distortions or unstable vibrations. Its cell is converged to about 0.3% by its stress, with any steps made between relaxations in fixed cells.", "The space group and the ground state are the bulk crystal's, as are the sizes of the errors in the later notes, though their warnings about the method hold for the layer too."], "values": {"exfoliation_energy_meV_per_Å2": 19.9, "exfoliation_energy_meV_per_atom": 72, "layer_band_gap_eV": 0.0, "layer_states_at_fermi_level_per_eV_per_atom": 0.37, "layer_work_function_eV": 5.91, "layer_magnetic_order": "none", "layer_thickness_between_outermost_nuclei_Å": 4.0, "layer_strain_when_freed_percent": {"least": -0.4, "greatest": -0.2}, "layer_spacing_in_the_crystal_Å": 6.52, "shortest_contact_between_layers_Å": 3.56}, "structure": {"free_layer": {"layer_group_in_its_standard_setting": "c2/m11", "cell": {"a": 3.584, "b": 9.274, "gamma": 101.14}, "columns": ["element", "x", "y", "height_Å"], "atoms": [["Pd", 0.0, 0.0, 0.0], ["Zr", 0.3471, 0.6942, -0.483], ["Zr", 0.6529, 0.3058, 0.483], ["Se", 0.9235, 0.847, -2.001], ["Se", 0.7558, 0.5115, -1.624], ["Se", 0.1089, 0.2177, -1.444], ["Se", 0.8911, 0.7823, 1.444], ["Se", 0.2442, 0.4885, 1.624], ["Se", 0.0765, 0.153, 2.001]], "relaxed_in": "r²SCAN+rVV10"}, "bulk_crystal": {"cell": {"a": 13.202, "b": 3.597, "c": 10.381, "beta": 119.81}, "sites": [["Pd", "2a", 0, 0, 0], ["Zr", "4i", 0.3168, 0, 0.7017], ["Se", "4i", 0.0078, 0, 0.2416], ["Se", "4i", 0.2126, 0, 0.1214], ["Se", "4i", 0.3518, 0, 0.4571]], "relaxed_in": "r²SCAN+rVV10", "starting_structure": "a calculated one from the Alexandria database"}}, "ground_state": {"method": "r²SCAN+rVV10", "program": "dft", "energy_above_hull_meV_per_atom": 125, "magnetic_order": "none"}, "run_times": {"this_property": ["r²SCAN+rVV10 single point, 15 runs (9 atoms): from 11 s (96 k-points, cell with vacuum) to 47 s (960 k-points) on 16 vCPUs (AMD EPYC), summing to 7.5 min.", "r²SCAN+rVV10 relaxation in a fixed cell, 5 runs (9 atoms, 96 k-points, cell with vacuum): from 19 s (5 steps) to 26 s (4 steps) on 16 vCPUs (AMD EPYC), summing to 1.9 min.", "r²SCAN+rVV10 single point with band energies (9 atoms, 96 k-points, bands at 123 k-points, cell with vacuum): 20 s on 16 vCPUs (AMD EPYC).", "Together these used 2.6 vCPU-hours."]}}